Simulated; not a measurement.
{"formula": "LiTeO2Cl", "space_group": "P2_1/m", "property": "refractive index and optical absorption", "method": {"name": "r²SCAN+rVV10 by independent particles, moved to HSE06's gap, without excitons, local fields, phonons or spin–orbit coupling", "program": "dft", "known_error": "In our tests on 54 crystals with direct gaps over 1.2 eV, it missed the refractive index measured below the gap by 3% on average, while Abbe numbers were about a quarter too high, and absorption near the edge was often only half the measured."}, "notes": ["Local fields would lower the index and the absorption most for light polarised perpendicular to its layers. In our tests on four layered semiconductors, that index less the one within the layers was 0.2 to 0.6 too high, so a large birefringence may be half the real one, and a small one many times too small or of the wrong sign. If p, d or f levels of Te form a band edge, spin–orbit coupling mixes them, which can brighten a weak or forbidden transition, though not one that parity forbids, and can shrink the spread between polarisations.", "The onsets share the error of HSE06's gap. In our tests on 150 semiconductors to which it gave 1 to 4 eV, HSE06 missed the measured gap by 0.3 eV on average, and was up to about 1 eV too narrow in ionic ones.", "Coordinates of k are in the reciprocal axes of the conventional cell.", "The remaining notes are on the crystal's structure and ground state.", "The gap in r²SCAN+rVV10 is typically 20 to 30% too narrow, by our tests."], "values": {"refractive_index_at_long_wavelengths": 2.02, "electronic_permittivity": 4.1, "refractive_index_at_589_nm": 2.1, "refractive_index_at_589_nm_by_polarisation": {"at 49° from a": 1.94, "along b": 2.08, "at 26° from c": 2.25}, "birefringence_at_long_wavelengths": 0.27, "birefringence_at_589_nm": 0.317, "abbe_number": 20, "onset_of_direct_absorption_at_1_per_μm_eV": 4.24, "onset_above_band_gap_eV": 0.37, "onset_of_direct_absorption_at_10_per_μm_eV": 4.35, "direct_absorption_at_589_nm_per_μm": 0, "efficiency_of_an_ideal_solar_cell_0.5_μm_thick_by_direct_absorption_percent": 0.0}, "structure": {"cell": {"a": 6.677, "b": 4.04, "c": 6.852, "beta": 113.24}, "sites": [["Li", "2e", 0.0629, 0.25, 0.3911], ["Te", "2e", 0.5674, 0.25, 0.3335], ["Cl", "2e", 0.7681, 0.25, 0.0515], ["O", "2e", 0.4281, 0.25, 0.5597], ["O", "2e", 0.8517, 0.25, 0.5278]], "relaxed_in": "r²SCAN+rVV10", "starting_structure": "a calculated one from the Alexandria database"}, "ground_state": {"method": "r²SCAN+rVV10", "program": "dft", "energy_above_hull_meV_per_atom": 82, "magnetic_order": "none"}, "notes_on_the_results": {"notes": ["Every transition is moved up by 0.74 eV, which makes the least direct gap 4.21 eV, as in HSE06. The band gap in HSE06 is 3.88 eV, and without phonons nothing is absorbed between the two.", "The transition across r²SCAN+rVV10's least direct gap, at a point near k = (0.26, 0, 0), is weak: its Kane energy 2|p|²/m is 0.19 eV, as a mean over polarisations. The first transition at that point whose mean Kane energy is 1 eV or more lies 1.02 eV higher.", "Some polarisation reaches 1 per μm at 4.22 eV, and at 4.47 eV all of them do, a spread of 0.25 eV. The first polarisation lies at 23° from c and the last along b, 90° apart.", "Up to 11 eV, the mean ε₂, smoothed by 0.1 eV, has peaks of 4.9 at 5.3 eV, 6.6 at 6.4 eV and 4.4 at 10.6 eV.", "Spin–orbit coupling, which is left out, narrows the band gap by 0.07 eV, but hardly changes the least direct one."]}, "run_times": {"this_property": ["HSE06 single point with band energies (10 atoms, 45 k-points, bands at 11 k-points): 20 s on 16 vCPUs (Intel Xeon).", "r²SCAN+rVV10 single point with independent-particle optics (10 atoms, 96 k-points, 24-point k-mesh for the optics, 73 bands, k·p interpolation between the k-points): 40 s on 4 vCPUs (Intel Xeon).", "r²SCAN+rVV10 single point with independent-particle optics (10 atoms, 96 k-points, 1 k-point for the optics, 18 empty bands): 20 s on 4 vCPUs (Intel Xeon).", "Together these used 9.3 vCPU-minutes."]}}